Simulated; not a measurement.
{"formula": "Ti4Mn3Co", "space_group": "Pmmm", "property": "magnetic moments under pressure", "method": {"name": "r²SCAN, from cells of slightly less and more volume with the shape and atoms relaxed, at 0 K", "program": "dft", "known_error": "In our tests of r²SCAN on three strongly magnetic metals, the net moment's fall with pressure was within 12% of the measured one in two of them, but three times too small in YFe₂, and in 29 crystals whose d ln m/d ln V was 1 or more, another meta-GGA found no magnetic order in half, and typically differed by a factor of two in the rest."}, "notes": ["The remaining notes are on the crystal's structure and ground state.", "r²SCAN puts the magnetic metals Cr, Fe and Co too low in energy beside many of their compounds, so one that has been made can seem unstable, most of all where that element is among its competing phases.", "r²SCAN can give a metal moments that are too large, or that the real one lacks, and can choose the wrong order."], "caution": "Some of these results are doubtful; see the notes after them.", "structure": {"cell": {"a": 3.005, "b": 4.265, "c": 8.561}, "sites": [["Ti", "1a", 0, 0, 0], ["Ti", "1c", 0, 0, 0.5], ["Ti", "2r", 0, 0.5, 0.255], ["Mn", "1f", 0.5, 0.5, 0], ["Mn", "2s", 0.5, 0, 0.247], ["Co", "1h", 0.5, 0.5, 0.5]], "relaxed_in": "r²SCAN", "starting_structure": "a calculated one from the Alexandria database"}, "values": {"log_moment_slope_with_log_volume": null, "hydrostatic_bulk_modulus_GPa": null}, "ground_state": {"method": "r²SCAN", "program": "dft", "energy_above_hull_meV_per_atom": 16, "magnetic_order": "ferrimagnetic"}, "notes_on_the_results": {"notes": ["Under pressure the stress doesn't follow the strain smoothly, as happens near a transition, so the numbers that follow may be far off, and don't count as results. With 2% less and more volume (steps of 0.02 in ln V), and the shape and atoms relaxed, in the same magnetic order, the pressure changes by −0.12 and −0.88 GPa, which is a bulk modulus of 19.2 GPa. Each 1% of volume changes a by 0.11%, b by 0.42% and c by 0.48%. The integral of the spin density's size, which is 1.54 μB per atom, changes by −16.67% when squeezed and by +9.77% when stretched. Those make no single slope, as where the spin state changes. The squeezed side alone gives a d ln m/d ln V of 8.34 and the stretched side 4.88, and neither counts as a result.", "Its elastic constants didn't settle whether the structure is mechanically stable, and these results are for it with its symmetry kept."]}, "run_times": {"this_property": ["r²SCAN relaxation in a fixed cell, 8 runs (8 atoms, 800 k-points, spin-polarised): from 18 s (1 step) to 43 s (4 steps) on 16 vCPUs (AMD EPYC), summing to 3.8 min."]}}